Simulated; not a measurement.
{"formula": "Zn2P2O7", "space_group": "C2", "property": "orbital make-up of the electronic states", "method": {"name": "r²SCAN, with Löwdin's projections of the states", "program": "our DFT code", "known_error": "In our tests on 61 crystals, our DFT code and VASP agreed within 0.05 eV on a centre and 1 point on a share nine times in ten, but another choice of orbitals often changes a share by 10 to 60% of itself, and typically moves a centre by 0.1 eV, or by 0.3 for an early metal's d and 0.7 for a metal's p."}, "notes": ["Our DFT code projects the states on free atoms' orbitals, made orthogonal by Löwdin's method, and our own script averages over energy, so counts and shares are approximate.", "A shell's centre is the mean energy of the middle 80% of its filled states, over all its element's atoms, and its marks are the means around their 10% and 90% points. Its count includes its share of the bonds, so a formally empty shell has one too.", "What a shell has below the lowest energy that is counted, as in the 2s bands of N, O and F, is left out, so its count can be short.", "In our tests against measurement (in arXiv:1505.05245 and arXiv:2007.11150), r²SCAN put the d states of Zn and Cd 1.6 to 3.2 eV too high.", "Energies are from the valence-band top, and states are counted down to −12 eV, or −17 for Zn 3d. A shell may have gaps between its marks, so its centre is a mean and needn't be a level. Weight in a distant band can pull a mark far out, and the centre too.", "The shares of the highest filled and the lowest empty state are means over any states that are degenerate with them. Those within 0.3 eV can differ, since a flatter band nearby can outweigh that state.", "The remaining notes are on the crystal's structure and ground state.", "The gap in r²SCAN is typically 20 to 30% too narrow, by our tests."], "caution": "Some of these results are doubtful; see the notes after them.", "values": {"filled_shells": {"Zn 3d": {"electrons_per_atom": 9.9, "centre_eV": -3.95, "lower_mark_eV": -5.6, "upper_mark_eV": -1.9}, "P 3p": {"electrons_per_atom": 1.1, "centre_eV": -5.34, "lower_mark_eV": -8.3, "upper_mark_eV": -2.1}, "O 2p": {"electrons_per_atom": 5.1, "centre_eV": -3.04, "lower_mark_eV": -6.9, "upper_mark_eV": -0.5}}, "shares_within_0.3_eV_of_the_valence_band_top_percent": {"O 2p": 90, "Zn 3d": 8, "the rest": 1}, "shares_within_0.3_eV_of_the_conduction_band_bottom_percent": {"O 2p": 7, "the rest": 92}, "shares_of_the_highest_filled_state_percent": {"O 2p": 90, "Zn 3d": 9, "the rest": 1}, "shares_of_the_lowest_empty_state_percent": {"O 2p": 6, "the rest": 94}}, "structure": {"cell": {"a": 9.489, "b": 5.047, "c": 7.003, "beta": 110.3}, "sites": [["Zn", "4c", 0.2253, 0, 0.6559], ["P", "4c", 0.0644, 0.984, 0.2114], ["O", "2a", 0, 0.147, 0], ["O", "4c", 0.0621, 0.8792, 0.7279], ["O", "4c", 0.1584, 0.1854, 0.3738], ["O", "4c", 0.1621, 0.7699, 0.1739]], "relaxed_in": "r²SCAN", "starting_structure": "a calculated one from the Open Quantum Materials Database"}, "ground_state": {"method": "r²SCAN", "program": "our DFT code", "energy_above_hull_meV_per_atom": 57, "magnetic_order": "none"}, "notes_on_the_results": {"notes": ["The rest of the states lies in shells that aren't named, such as most elements' outer s, or in no orbital, as between the atoms. At the conduction-band bottom it is so large that the named shells are a poor description. Most metals' empty p shells aren't projected on, so their neighbours' counts and shares take in part of that weight.", "The remaining notes are on the crystal's structure and ground state.", "The crystal lies 57 meV per atom above another structure of this formula, one from the Materials Project in space group Pbcm.", "Another structure of this formula, a measured one (COD 2310787) in space group C2/c, lies 54 meV per atom below the crystal."]}, "run_times": {"this_property": ["Our DFT code, r²SCAN single point with density of states (11 atoms, 144 k-points, 1,521-point k-mesh for the density of states): 35 s on 16 vCPUs (Intel Xeon)."]}}